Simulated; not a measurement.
{"formula": "KGaOS", "space_group": "Pmc2_1", "property": "Bader charges", "method": {"name": "r²SCAN, with Bader's analysis of the density", "program": "our DFT code", "known_error": "In our tests on over 100 crystals, our DFT code's and VASP's mean charges of an element differed by 0.01 e in the median, and by about 0.3 e at most, in perchlorates, where our DFT code's match a calculation with all the electrons."}, "notes": ["A Bader charge is not an oxidation state: in a salt it's usually smaller, and in an alloy it also counts how the atoms share the space.", "Our own script averages the atoms' charges, and gives any maximum of the density on a bond between two like atoms of a non-metal or metalloid to those atoms.", "The remaining notes are on the crystal's structure and ground state.", "The gap in r²SCAN is typically 20 to 30% too narrow, by our tests."], "values": {"mean_charges_e": {"K": 0.83, "Ga": 1.64, "O": -1.35, "S": -1.12}, "mean_basin_volumes_Å3": {"K": 20.9, "Ga": 11.1, "O": 17.4, "S": 34.6}}, "structure": {"cell": {"a": 3.697, "b": 7.707, "c": 6.029}, "sites": [["K", "2a", 0, 0.214, 0], ["Ga", "2b", 0.5, 0.3824, 0.4491], ["O", "2b", 0.5, 0.438, 0.149], ["S", "2a", 0, 0.2069, 0.5011]], "relaxed_in": "r²SCAN", "starting_structure": "a calculated one from the Open Quantum Materials Database"}, "ground_state": {"method": "r²SCAN", "program": "our DFT code", "energy_above_hull_meV_per_atom": 57, "magnetic_order": "none"}, "notes_on_the_results": {"notes": ["The basins leave out 2% of the cell, where the density is under 0.001 electrons per bohr³."]}, "run_times": {"this_property": ["Our DFT code, r²SCAN single point with Bader charges (8 atoms, 240 k-points): 24 s on 4 vCPUs (Intel Xeon)."]}}